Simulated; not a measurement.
{"property": "capture of carriers at a defect's level", "host": "bixbyite In₂O₃", "formula": "In2O3", "space_group": "Ia-3", "defect": "Zr on a site of In next to an interstitial F", "symbol": "Zr_In–F_i", "level": "(+1/0)", "lies_on": "site 2 of In's 2 kinds (6 O at a mean 2.19 Å in the crystal)", "series": ["Capture at the levels of Zr_In–F_i in bixbyite In₂O₃", "Capture at the (+1/0) level of Zr_In in bixbyite In₂O₃, alone and with a neighbouring defect", "Capture at the (+1/0) level of F_i in bixbyite In₂O₃, alone and with a neighbouring defect"], "method": "Every value is calculated by DFT, and not measured, in our plane-wave PAW DFT code. Each is under its method's name: the screened hybrid HSE06; DD-r²SCAN, which is r²SCAN with a share of 1/ε∞ = 0.232 of unscreened exact exchange; the middle-range hybrid HISS; or plain r²SCAN, whose gap is too narrow. The cell has 160 sites, on r²SCAN's lattice, with one mean-value k-point and smooth cutoffs centred on 510 eV (HSE06 and HISS) and 570 eV (DD-r²SCAN and r²SCAN). Each charge's start came from a search of many sites, shapes and spins in r²SCAN and HSE06, on an earlier build. HSE06 relaxed those starts. To find two states that a downhill path joins, one charge's structure is then given the other charge and relaxed. Each method relaxed both states at those spins, and followed each along the line through the minima, with closed shells kept unpolarised. Lower electronic states were searched for at both minima's structures, and not at the other points. The points take a looser SCF tolerance than the default, which moved a test's energy by under 0.2 meV. Where the carrier leaves its orbital on the defect, the difference of the two curves is extended as a straight line. Levels have Kumagai and Oba's correction (Phys. Rev. B 89, 195205), and count from that method's own band edges. The ions beyond the cell are added, as a second vibration that a point charge displaces, to the relaxation energies, Huang–Rhys factors, light, barriers and cross-sections. Cross-sections follow Alkauskas, Yan and Van de Walle (Phys. Rev. B 90, 075202), on each method's anharmonic curves. All take HSE06's electron–phonon coupling with the bands within 26 meV of the edge, uncorrected for the cell's charge, and a point charge's Sommerfeld factor at HSE06's harmonic mean mass. That analysis is by our own code. There is no spin–orbit coupling, dispersion term, vibrational entropy or narrowing of the gap by vibrations.", "lab_check": {"result": "This kind missed most of the marks that were set before it was compared with measurements. Only its levels passed. The figures are HSE06's, mostly for Si, Ge and GaN, and no gate oxide or silicon nitride was checked.", "levels": "Passed in HSE06 and DD-r²SCAN, and missed in the other two. 55 of 57 were found, and missed by 0.13 eV on average (10% of the gap), and by up to 0.67. DD-r²SCAN's missed by 0.13, HISS's by 0.18 and r²SCAN's by 0.28. Differences within a host missed by 0.14 eV, which is 90% of their mean size, though those over 0.2 eV had the right sign in 93% of pairs. The only three in oxides (Ga₂O₃ and ZnO) were all about 0.4 eV too shallow (34 to 71% of their depth). HSE06's gaps of GaN and AlN are 8% too narrow, and the other hybrids' 5 to 16% too wide. Oxides' gaps may be further off.", "relaxation_energies": "Missed. 20 were too large by 0.17 eV on average (53% of the measured mean), as an offset and not a factor, and the other hybrids' were larger still. In GaN about 0.07 eV of that comes from how the measured ones are defined. Changes within a host were good to 28%, and those over 0.1 eV had the right sign in 96% of pairs. Ten phonon energies were 37% too low, largely as they leave out the ions beyond the cell.", "light": "Missed. All 16 energies were too low, by 0.45 eV on average (17%; DD-r²SCAN's missed by 12% and HISS's by 11%) and by up to 1.3 in ZnO, though changes over 0.2 eV within a host all had the right sign. Ten widths in GaN were within 11% on average, but their order was unreliable.", "cross_sections": "Missed badly. 30 of 44 got a value. The 16 that release under three times their relaxation energy were off by a median factor of 10, and by up to 10⁵. The other 14 were off by a median factor of about 6,000, and by up to 10¹⁰ or more, nearly all too low, as were all 7 at attractive centres.", "barriers": "Missed. The cross-sections' own had a value for only 11, which missed by 0.02 eV on average, or as much as their size. Of the 16 classical barriers on the curves, 8 were under 0.1 eV, and the rest were 0.12 to 2.3 eV. So a high barrier or a small cross-section here doesn't show that the real capture is slow."}, "known_error": "A random sample, of 69 levels of 25 defects, was repeated in HSE06 in a cell about twice as large, at one k-point. In gaps over 2 eV the levels moved by 0.3% of the gap on average, the relaxation energies by 1.5% of their mean and the barriers by 5% of theirs. In narrower gaps those were 1.3%, 7% and 27%, the last mostly in a few cases. Cross-sections typically moved under twofold, but at worst by over 10⁵ (in Ge). By the later, fuller set of those repeats, about one in nine distances between the minima, and one in seven Huang–Rhys factors, moved by 10% or more. Searching 26 crossings in all coordinates changed their barriers by about 20% of their mean, and lowered 5 by over 0.1 eV. In a small cell, VASP's HSE06 repeated 172 sums of the two relaxation energies to 0.3% of their mean in the wider gaps, and to 0.5% in the narrower. In one more it ended in another electronic state, and was 55% higher. A barrier that rests on an extended curve is rough. Searching 61 defects again, with three times the random moves, found a lower state at 7 of their 183 stable charges (4%).", "definitions": "Q is the mass-weighted distance along the straight line from the higher charge's minimum (x = 0) to the lower's (x = 1). A charge's relaxation energy is its energy at the other's structure above its own minimum. Its phonon energy is from the cell's curvature along Q about that minimum, and its Huang–Rhys factor counts the phonons in its relaxation. A barrier on the curves is the least classical energy at which the two states meet, with the carrier at its band's edge. Tunnelling or a crossing off the line can make a real activation energy far lower, and a repulsive centre's field adds to it. Marcus's is (released − λ)²/4λ, for the mean relaxation energy λ, where the two are within twofold. A capture is inverted if it releases more than the final charge's relaxation energy. Light's energies are vertical ones, between the level and that band's edge. They're given where they lie in the gap and both charges keep the carrier on the defect, and don't show that it glows. A width is at half height, for a Gaussian. It takes one vibration along the line for all those in the cell, and so is narrower than they would give wherever soft and stiff ones both take part. A cross-section is for direct capture by many phonons alone, into one final structure, and is the coefficient over √(3kT/m), with the density-of-states mass. It leaves out capture through excited or hydrogen-like states, other vibrations, Auger capture and light, so a real one can be far larger. The carrier is taken to be in its band, though many oxides trap holes by themselves. A host's atom between the sites, with an empty site beside it, has sometimes just swung aside by about 1 Å, with its bonds whole. A small v is a vacancy.", "notes_with_values_in_HSE06_unless_they_name_another_method": ["In this host HSE06 traps a hole with no defect, about 0.12 eV from its band's edge. So a defect binds one only by as much as its level is deeper than that.", "Some of these results are doubtful; see the notes after them."], "band_gap_eV": {"HSE06": 2.6, "DD-r²SCAN": 3.52, "HISS": 3.55, "r²SCAN": 1.67}, "level_above_valence_band_eV": {"HSE06": 0.7, "DD-r²SCAN": 1.22, "HISS": 1.18, "r²SCAN": 0.04}, "distance_between_the_minima_u½Å": {"HSE06": 4.3, "DD-r²SCAN": 4.24, "HISS": 4.0, "r²SCAN": 4.55}, "longest_move_of_an_atom_Å": {"HSE06": 0.52, "DD-r²SCAN": 0.51, "HISS": 0.47, "r²SCAN": 0.55}, "part_of_each_relaxation_energy_from_ions_beyond_the_cell_eV": 0.22, "states": [{"charge": 1, "net_spin_μB": 1, "structure_in_HSE06": "One F lies between the sites, with 1 Zr at 2.09 Å, 2 In at 2.17 to 2.70 Å and 6 O at 2.23 to 2.80 Å. One Zr lies on a 6-fold site of In, with 6 O at 2.08 to 2.19 Å and 1 F at 2.09 Å. Those two atoms are 2.09 Å apart. Of the host's other atoms, these have drawn apart: In–O from 2.21 to 3.25 Å.", "relaxation_is_a_rough_one_from_an_extended_curve_in": "HSE06, DD-r²SCAN and r²SCAN", "relaxation_energy_eV": {"HSE06": 1.19, "DD-r²SCAN": 1.41, "HISS": 1.49, "r²SCAN": 0.95}, "phonon_energy_meV": {"HSE06": 24, "DD-r²SCAN": 26, "HISS": 27, "r²SCAN": 20}, "Huang_Rhys_factor": {"HSE06": 43.0, "DD-r²SCAN": 50.0, "HISS": 50.0, "r²SCAN": 39.0}}, {"charge": 0, "net_spin_μB": 0, "structure_in_HSE06": "One F lies between the sites, with 1 Zr at 2.12 Å, 3 In at 2.21 to 2.75 Å and 6 O at 2.37 to 2.70 Å. One Zr lies on a 6-fold site of In, with 6 O at 2.06 to 2.21 Å and 1 F at 2.12 Å. Those two atoms are 2.12 Å apart.", "relaxation_energy_eV": {"HSE06": 1.5, "DD-r²SCAN": 1.58, "HISS": 1.64, "r²SCAN": 1.28}, "phonon_energy_meV": {"HSE06": 26, "DD-r²SCAN": 27, "HISS": 29, "r²SCAN": 23}, "Huang_Rhys_factor": {"HSE06": 53.0, "DD-r²SCAN": 54.0, "HISS": 53.0, "r²SCAN": 49.0}}], "electron_capture": {"reaction": "Zr_In–F_i(+1) + e⁻ → Zr_In–F_i(0)", "centre": "attractive", "energy_released_eV": {"HSE06": 1.91, "DD-r²SCAN": 2.3, "HISS": 2.37, "r²SCAN": 1.63}, "barrier_on_the_curves_eV": {"HSE06": 0.03, "HISS": 0.09, "r²SCAN": 0.03}, "Marcus's_barrier_eV": {"HSE06": 0.06, "DD-r²SCAN": 0.11, "HISS": 0.1, "r²SCAN": 0.06}, "emitted_light_eV": {"HSE06": 0.4, "DD-r²SCAN": 0.72, "HISS": 0.73, "r²SCAN": 0.35}, "its_width_at_0_K_eV": {"DD-r²SCAN": 0.51, "HISS": 0.53}, "doubts_on_the_cross_section": "In HSE06 and r²SCAN the curves cross close to the minimum at which the coupling was taken, where a coupling that is linear in the move vanishes, so the cross-section may be off tenfold or more, mostly by being too small. An attractive centre often captures much faster through its hydrogen-like states.", "direct_multiphonon_cross_section_at_300_K_cm²": {"HSE06": 2.6e-16, "DD-r²SCAN": 8.4e-17, "HISS": 8.1e-17, "r²SCAN": 3.5e-16}, "its_range_among_the_hybrids_in_decades": 0.5, "in_HSE06": {"coupling_eV_per_u½Å": 0.016, "coupling_taken_at": "Zr_In–F_i(+1)", "Sommerfeld_factor_at_300_K": 7.3, "coefficient_at_300_K_cm³_per_s": 6.5e-09, "cross_section_cm²": {"150 K": 3.1e-16, "450 K": 2.2e-16}, "its_activation_energy_near_300_K_eV": -0.01}}, "hole_capture": {"reaction": "Zr_In–F_i(0) + h⁺ → Zr_In–F_i(+1)", "centre": "neutral", "energy_released_eV": {"HSE06": 0.7, "DD-r²SCAN": 1.22, "HISS": 1.18, "r²SCAN": 0.04}, "barrier_rests_on_an_extended_curve_in": "DD-r²SCAN and r²SCAN", "barrier_on_the_curves_eV": {"HSE06": 0.08, "DD-r²SCAN": 0.01, "HISS": 0.02}, "Marcus's_barrier_eV": {"HSE06": 0.08, "DD-r²SCAN": 0.01, "HISS": 0.02, "r²SCAN": 0.26}, "absorbed_light_that_frees_the_carrier_eV": {"HSE06": 2.2, "DD-r²SCAN": 2.8, "HISS": 2.81, "r²SCAN": 1.32}, "doubts_on_the_cross_section": "The coupling along the line is very weak, as it is where symmetry forbids it, so other vibrations, or a band just past the edge, may carry the capture.", "direct_multiphonon_cross_section_at_300_K_cm²": {"HSE06": 8.7e-17, "DD-r²SCAN": 9.9e-16, "HISS": 5e-16, "r²SCAN": 7.4e-20}, "its_range_among_the_hybrids_in_decades": 1.1, "in_HSE06": {"coupling_eV_per_u½Å": 0.0037, "coupling_taken_at": "Zr_In–F_i(+1)", "Sommerfeld_factor_at_300_K": 1.0, "coefficient_at_300_K_cm³_per_s": 4.6e-10, "cross_section_cm²": {"150 K": 3.5e-17, "450 K": 1.3e-16}, "its_activation_energy_near_300_K_eV": 0.03}}, "agreement_between_methods": {"the_level_lies": {"in the gap's lower half": "HSE06, DD-r²SCAN, HISS and r²SCAN"}, "the_lower_barrier_on_the_curves_is": {"neither, within 0.05 eV or both too high": "HSE06", "the hole's": "DD-r²SCAN and HISS", "the electron's": "r²SCAN"}, "the_electron's_capture_is": {"inverted": "HSE06, DD-r²SCAN, HISS and r²SCAN"}, "the_hole's_capture_is": {"not inverted": "HSE06, DD-r²SCAN, HISS and r²SCAN"}, "range_of_λ_among_the_hybrids_as_percent_of_its_mean": 15}, "atoms_in_HSE06": {"orbital_that_takes_the_carrier": "By Löwdin's projections at x = 0.4 and one k-point, which can make like atoms differ, it has 72% on O3 (mostly p), 7% on O10 (mostly p) and 6% on F1 (mostly p), and 3% on the half of the atoms that is furthest from the defect.", "bonds_and_near_distances_that_change_most_Å_from_+1_to_0": ["In2–F1 2.702 → 2.278", "In3–O3 2.339 → 2.165", "O2–Zr1 2.108 → 2.204", "O11–In1 2.132 → 2.213", "O3–Zr1 2.136 → 2.058", "In2–O7 2.249 → 2.312"], "columns": "atom | place at x = 0, in Å from the defect's middle | move to x = 1, in Å | moments at x = 0 and 1, in μB | Bader charges likewise", "nearest_atoms": ["F1 | -0.78 -0.11 0.68 | -0.02 -0.52 0.03 | 0.07 0.00 | -0.77 -0.81", "Zr1 | 0.78 0.11 -0.68 | -0.10 0.05 0.11 | 0.00 0.00 | 2.74 2.75", "O1 | 1.74 -0.87 0.89 | 0.03 0.01 0.03 | 0.00 0.00 | -1.34 -1.34", "O2 | 2.18 -0.98 -1.82 | -0.03 0.02 0.04 | 0.00 0.00 | -1.35 -1.35", "O3 | 0.45 1.75 0.65 | -0.36 -0.16 0.14 | 0.79 0.00 | -0.80 -1.32", "O4 | -0.51 -1.40 -1.46 | -0.01 0.01 -0.06 | 0.00 0.00 | -1.32 -1.32", "In1 | -1.94 0.44 2.42 | 0.12 0.06 -0.11 | 0.00 0.00 | 2.00 2.01", "O5 | 2.08 1.70 -1.38 | -0.02 0.01 0.04 | 0.04 0.00 | -1.32 -1.34", "O6 | -0.64 1.36 -1.78 | -0.01 -0.01 -0.03 | 0.00 0.00 | -1.34 -1.35", "O7 | -3.05 -1.02 1.38 | -0.05 0.04 0.04 | 0.00 0.00 | -1.30 -1.30", "In2 | -2.11 -2.28 -0.22 | 0.01 0.01 0.02 | 0.00 0.00 | 2.00 2.02", "O8 | -0.69 -1.00 3.32 | 0.01 0.01 0.01 | 0.00 0.00 | -1.30 -1.30", "O9 | -2.85 1.77 0.92 | -0.04 -0.01 -0.03 | 0.00 0.00 | -1.30 -1.31", "In3 | -1.43 2.80 -0.26 | 0.03 -0.01 0.03 | 0.01 0.00 | 1.98 1.98", "O10 | 2.11 3.75 0.86 | 0.03 0.03 0.00 | 0.07 0.00 | -1.28 -1.31", "O11 | -3.41 1.36 3.67 | 0.04 -0.01 -0.02 | 0.00 0.00 | -1.31 -1.31"]}, "curves_in_HSE06": {"columns": "x | Q in u½Å | the cell's energy in eV above its own minimum, of Zr_In–F_i(+1) | of Zr_In–F_i(0). Brackets mark a point that the curve leaves out, as one charge's electrons are changing their state there or before it, and a dash one that wasn't obtained.", "points": ["-1.30 | -5.61 | 2.602 | (5.928)", "-0.97 | -4.18 | 1.408 | (4.546)", "-0.65 | -2.80 | 0.614 | 3.326", "-0.34 | -1.44 | 0.156 | 2.234", "0.00 | 0.00 | 0.000 | 1.280", "0.20 | 0.86 | 0.051 | 0.832", "0.40 | 1.72 | 0.194 | 0.478", "0.60 | 2.58 | 0.413 | 0.218", "0.80 | 3.44 | 0.667 | 0.056", "1.00 | 4.30 | (0.759) | 0.000", "1.32 | 5.67 | (0.898) | 0.160", "1.61 | 6.91 | (1.347) | 0.637", "1.87 | 8.04 | (2.125) | 1.449", "2.12 | 9.09 | – | 2.665"]}, "host_crystal": {"primitive_cell_Å": ["5.0785 5.0785 5.0785", "5.0785 -5.0785 -5.0785", "-5.0785 5.0785 -5.0785"], "supercell_matrix": [[-1, 1, 0], [-1, -1, -2], [-1, -2, -1]], "nearest_image_Å": 14.4, "means_over_directions_in_r²SCAN": {"optical_permittivity": 4.31, "static_permittivity": 10.5, "mean_longitudinal_optical_phonon_meV": 70}, "masses_of_one_band_and_valley_in_HSE06": {"electron": {"density_of_states": 0.22, "harmonic_mean": 0.22}, "hole": {"density_of_states": 5.0, "harmonic_mean": 4.4}}}, "notes_on_the_results": {"notes_with_values_in_HSE06_unless_they_name_another_method": ["The search for starts, in HSE06 or r²SCAN, met a state well under its own lowest Zr_In–F_i(+1), at this charge or another, in which the host had rearranged further or another defect had formed. That state wasn't taken as a start."]}, "run_times": ["HSE06 relaxation and search for lower electronic states in our DFT code, 3 runs (161 atoms): 24 to 39 s each on one H100.", "HSE06 in our DFT code: both charges' relaxations, the points of both curves, and the searches for lower electronic states (161 atoms): 251 s on one H100.", "HSE06 relaxation of the perfect supercell, and band edges in the primitive cell, in our DFT code (160 atoms): 18 s on one H200.", "HSE06 electron–phonon couplings with the band edges in our DFT code (161 atoms): 165 s on one H100.", "DD-r²SCAN in our DFT code: both charges' relaxations, the points of both curves, and the searches for lower electronic states (161 atoms): 386 s on one H100.", "DD-r²SCAN relaxation of the perfect supercell, and band edges in the primitive cell, in our DFT code (160 atoms): 16 s on one H100.", "HISS in our DFT code: both charges' relaxations, the points of both curves, and the searches for lower electronic states (161 atoms): 357 s on one H100.", "HISS relaxation of the perfect supercell, and band edges in the primitive cell, in our DFT code (160 atoms): 38 s on one H200.", "r²SCAN in our DFT code: both charges' relaxations, the points of both curves, and the searches for lower electronic states (161 atoms): 1,908 s on 32 vCPUs (AMD EPYC 9755).", "r²SCAN relaxation of the perfect supercell, and band edges in the primitive cell, in our DFT code (160 atoms): 84 s on 32 vCPUs (Intel Xeon)."]}